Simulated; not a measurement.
{"formula": "Sr2MgRh3As4", "space_group": "P-4m2", "property": "optical response and colour of a metal", "method": {"name": "r²SCAN", "program": "dft", "known_error": "In our tests on 21 metals, its reflectance near 633 nm missed the measured one by 4 percentage points in the median, but by 19 to 28 in copper, TiN and AuAl₂, and in an earlier test by 38 in VN."}, "notes": ["The spectrum is that of independent particles, without local fields or spin–orbit coupling. The free electrons' damping isn't calculated, but taken as 0.1 eV. The transitions between bands are smeared by 0.1 eV, and their lifetimes, which would smooth peaks and dips, are left out.", "A reflectance is a flat surface's at normal incidence, and the colour is that of its mirror reflection in daylight. They and ε are means over polarisations. The film is free-standing and has that mean ε, and the sunlight is AM1.5G. The sphere is far smaller than the wavelength, and a value for a range is a mean over photon energy. The dip is the lowest clear local minimum from 390 to 750 nm, and its place is only rough.", "The lowest plasmon is taken as the first energy at which ε₁ rises through zero with an ε₂ under 2, or under 5 if that zero is sharp. The strongest peak of energy loss can lie far higher. Over 8 eV ε₁ often grazes zero, so the plasmon can be many eV wide, and another zero could have counted. Its energy hasn't been tested against measurement."], "structure": {"cell": {"a": 4.371, "c": 10.283}, "sites": [["Sr", "2g", 0, 0.5, 0.2616], ["Mg", "1a", 0, 0, 0], ["Rh", "1b", 0.5, 0.5, 0], ["Rh", "2g", 0, 0.5, 0.6093], ["As", "1c", 0.5, 0.5, 0.5], ["As", "1d", 0, 0, 0.5], ["As", "2g", 0, 0.5, 0.8556]], "relaxed_in": "r²SCAN", "starting_structure": "a calculated one from the Alexandria database"}, "values": {"unscreened_plasma_energy_of_free_electrons_eV": 4.0, "least_unscreened_plasma_energy_over_polarisations_eV": 2.27, "polarisation_of_plasmon_and_onset": "across c", "lowest_plasmon_eV": 15.82, "interband_onset_eV": null, "reflectance_percent": {"450 nm": 21, "550 nm": 41, "633 nm": 57, "650 nm": 59}, "permittivity_at_633_nm": {"ε1": -5.3, "ε2": 7.8}, "dip_in_reflectance": {"wavelength_nm": 440, "reflectance_percent": 20}, "interband_ε2": {"0.5 eV": 64, "0.75 eV": 39, "1 eV": 25, "1.25 eV": 18, "1.5 eV": 14, "2 eV": 7.0, "3 eV": 4.4, "5 eV": 7.3}, "plasmonic_quality_−ε1/ε2_at_633_nm": 0.69, "colour_CIELAB": {"L*": 72, "a*": 5, "b*": 29, "C*": 29}, "sunlight_absorbed_by_an_opaque_piece_percent": 43, "daylight_through_a_10_nm_film_percent": 55, "width_of_hyperbolic_range_eV": 0.0, "absorption_of_a_small_sphere_in_water_um2_per_um3": {"400 to 700 nm": 29, "700 to 1350 nm": 7.5}, "mean_interband_ε2_from_800_to_2500_nm": 29}, "ground_state": {"method": "r²SCAN", "program": "dft", "energy_above_hull_meV_per_atom": 112, "magnetic_order": "none"}, "notes_on_the_results": {"notes": ["The free electrons' plasma energy is 4.00 eV (4.6 across c and 2.3 along c). The plasmon is given for light polarised across c, where the crystal conducts best. That polarisation's ε₁ first rises through zero at 2.50 eV, but with an ε₂ of 4.4 that is too damped to count as a plasmon. With such a loss a zero counts only if its width is under a fifth of its energy, and this one's width is 1.18 eV. The lowest zero that is sharp, or has little loss, is the plasmon at 15.82 eV.", "Up to 8 eV, the mean ε₂ of the transitions between bands has a local peak of 8.4 at 3.6 eV. For light polarised across c, the ε₂ of the transitions between bands is already over 1 at 0.3 eV, the lowest energy that is looked at, so no onset is given. A clear window, in which it stays under 1 just above the plasmon, is looked for only where the plasmon lies under 5 eV.", "Between 0.5 and 5 eV, a small sphere of it in water absorbs with its most prominent peak at 2.20 eV, where its cross-section for each volume is 39 μm² per μm³ and ε is −2.2 + 5.4i. The sphere's plasmon needs ε₁ near −3.5 and a small ε₂.", "From 6.42 eV to 6.93 eV, ε₁ is negative for one polarisation and positive for another, and that is the widest of several such stretches. But to count as hyperbolic it has to be larger in size than ε₂ in both, and no such range is 0.05 eV wide. Within that stretch it comes nearest at 6.78 eV, where ε is −1.7 + 7.9i across c and 1.7 + 7.9i along c."]}, "run_times": {"this_property": ["r²SCAN single point with independent-particle optics (10 atoms, 294 k-points, 147-point k-mesh for the optics, 155 bands, k·p interpolation between the k-points): 75 s on 4 vCPUs (AMD EPYC)."]}}